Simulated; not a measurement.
{"material": "amorphous SiO₂/largely crystalline HfO₂ with an oxide layer of 75% Sr and 25% Pr", "family": "dipole layers between amorphous silica and largely crystalline hafnia", "design": {"dopant": "Sr", "codopant": "Pr", "share": 25}, "added_cations_1e14_per_cm2": {"Pr": 1.81, "Sr": 5.44}, "method": "Learned potentials made this structure. NEP89 quenched the two films, and PET-MAD relaxed them, and then, with every mass set to 25 u, melted the middle of the stack at 5000 K, held it at 3200 K for 4.5 ps, cooled it to 1400 K in 9 ps and then to 100 K, and relaxed it. r²SCAN in our DFT code at 500 eV (PAW, Γ point, dipole correction) then relaxed it for up to 12 steps, towards 0.12 eV/Å. Atoms tagged 0 stayed where the potentials put them, and those tagged 2 moved as one body. The undoped stacks' and crystalline oxides' values were calculated beforehand in our DFT code, with the same PAW files. A threshold shift is the vacuum step of a blank, which is the same stack with a layer of HfO₂, less this stack's. The learned potential is poor for open 4f shells, so it melted La in place of Pr, and only the DFT relaxation tells the two apart. There Pr is trivalent, with its 4f electrons held in the core, so their levels are left out of the gap.", "check_against_measurements": "This method missed its check: for six elements, differences between mean shifts were 0.32 V off, where 0.25 was allowed and predicting no change gives 0.44. That supports a large change's direction, and not its size. The other quantities are unchecked. No measured shift was compared for Pr. Measured with Sr alone, in other stacks: the most negative of five caps of unknown dose (Kirsch et al., Applied Physics Letters, 2008), whose shifts were 0.25 to 0.6 V in size (Sivasubramani et al., VLSI Symposium 2007).", "limits": "There is no silicon channel, gate metal or fixed charge, and the layer was put at the interface by hand. The potentials have no explicit long-range electrostatics. PET-MAD's energies favour large dipoles more than r²SCAN's do, so it probably exaggerates differences between layers. The slab's free faces can set its gap. The melt's height is fixed by an assumed volume for each oxide, which the added thickness mostly repeats.", "note": "This is one small glass. Its step scatters from glass to glass by 0.6 to 1.2 V, depending on the layer, so only the mean of many is a prediction. A state's shares are as our DFT code divides it among the atoms, and another division would give other shares.", "caution": "Some of these results are doubtful; see the notes after them.", "zero_of_the_shifts": "The blank only adds HfO₂ to HfO₂, which should shift nothing, yet its vacuum step lies 0.26 ± 0.05 V from that of the stack with no layer, for an unknown cause. So the zero of these shifts is unsure by about that much, and those from the blank were mostly more negative than the measured ones.", "threshold_shift_of_all_cells_V": {"mean": -0.888, "standard_error": 0.077, "cells": 127, "mean_from_the_stack_with_no_layer": -0.621}, "r2SCAN": {"vacuum_step_hafnia_less_silica_eV": -0.642, "slab_gap_eV": 4.265, "highest_filled_state_shares": {"Si": 0.0, "O": 0.93, "Hf": 0.03, "Pr": 0.01, "Sr": 0.03}, "lowest_empty_state_shares": {"Si": 0.0, "O": 0.4, "Hf": 0.6, "Pr": 0.0, "Sr": 0.0}, "threshold_shift_V": -0.886, "largest_force_left_eV_per_angstrom": 1.854, "dopants": {"Pr": {"effective_coordination_number": 5.37, "oxygen_bond_angstrom": 2.407, "share_of_its_oxygens_on_Si": 0.5, "share_of_its_oxygens_on_Hf": 0.58}, "Sr": {"effective_coordination_number": 5.36, "oxygen_bond_angstrom": 2.542, "share_of_its_oxygens_on_Si": 0.5, "share_of_its_oxygens_on_Hf": 0.58}}, "Si_O_Si_bridges": 42, "oxygens_on_one_Si": 12, "O_O_bonds": 0}, "structure_from_the_learned_potentials": {"cell_angstrom": [10.5, 10.5, 29.0], "elements": "Si O O O O O O O O O Si O Si O O Si Si Si O O O O Si O O O O O Si O O Si O O O Si Si O O O O O O O O Si O Si O O Si Si Si O Si Si Si Si O O Si O O Si O O O Si O O Si O O O Hf Hf Hf O O Hf Hf O O O O Hf O O O Hf O O Hf O O O Hf O O Hf Hf Hf O Hf O O O O Hf O Hf O O O Hf Hf O O O O Hf O Hf O Hf O O O O Hf O O O O O O O Hf O O O O Hf Hf O O O O Pr O Sr Sr Sr Sr O Sr Pr O O O Sr", "tags": "10111111100010110000100100100100111111000100100010111111100011001100011121121111111122221112121212122121122122222111212221212212122211211121122211111111111111111", "positions_angstrom": [[4.983, 5.058, 11.843], [1.604, 3.578, 8.51], [8.987, 1.675, 9.416], [0.695, 6.115, 8.242], [8.089, 5.742, 14.85], [8.178, 9.674, 9.708], [7.573, 10.426, 12.224], [4.272, 5.982, 10.734], [5.689, 9.451, 10.442], [5.848, 6.997, 8.873], [1.526, 3.075, 6.977], [8.261, 9.441, 5.246], [9.182, 2.92, 10.42], [1.726, 1.472, 6.912], [9.05, 6.028, 12.24], [7.78, 6.439, 11.336], [8.939, 3.014, 5.892], [4.393, 4.19, 6.919], [9.164, 0.213, 7.369], [5.529, 4.785, 5.861], [4.536, 1.244, 10.335], [5.599, 0.946, 6.075], [9.341, 0.075, 5.751], [10.485, 6.771, 14.343], [7.541, 5.536, 7.43], [2.897, 3.779, 6.314], [4.006, 3.224, 16.672], [0.413, 10.182, 5.49], [8.28, 0.438, 8.69], [3.058, 7.3, 8.956], [4.138, 5.215, 8.152], [7.196, 8.347, 5.878], [9.764, 4.158, 9.517], [7.403, 7.958, 11.677], [0.93, 0.516, 9.947], [1.044, 1.306, 11.396], [1.58, 9.649, 9.383], [4.353, 5.16, 13.325], [1.435, 9.415, 7.73], [3.192, 10.084, 5.841], [8.231, 4.339, 5.189], [10.397, 2.454, 11.437], [5.116, 2.912, 7.615], [6.744, 0.899, 8.404], [6.536, 5.528, 11.891], [7.1, 5.345, 5.871], [7.702, 2.66, 6.916], [7.386, 6.855, 8.374], [3.054, 9.665, 10.058], [7.171, 6.848, 5.19], [0.685, 4.74, 9.165], [4.386, 6.4, 9.182], [3.985, 2.091, 11.613], [7.918, 3.368, 11.203], [4.515, 10.25, 9.697], [9.349, 5.745, 13.821], [7.225, 9.438, 11.043], [1.708, 10.411, 6.473], [7.702, 8.119, 7.408], [9.097, 1.572, 5.1], [2.424, 3.774, 16.444], [1.129, 0.738, 18.168], [4.488, 10.1, 8.07], [6.295, 1.896, 7.213], [8.177, 6.502, 9.746], [2.377, 2.327, 11.488], [5.653, 8.899, 5.896], [4.717, 10.113, 6.461], [10.487, 3.394, 6.403], [4.81, 3.504, 11.385], [1.545, 6.915, 9.406], [0.879, 8.278, 9.951], [4.694, 6.036, 23.899], [6.484, 4.23, 18.12], [5.365, 6.135, 18.292], [6.133, 9.539, 22.373], [10.378, 2.372, 18.411], [3.904, 7.53, 18.528], [7.435, 2.726, 14.926], [7.707, 0.798, 19.71], [2.29, 7.902, 19.732], [9.066, 0.806, 18.101], [6.371, 0.85, 18.208], [6.355, 6.03, 20.251], [2.252, 6.038, 23.848], [0.882, 2.538, 22.367], [9.945, 9.537, 23.899], [5.018, 0.788, 22.082], [1.503, 6.014, 20.19], [4.953, 2.629, 18.536], [6.426, 9.624, 20.229], [10.267, 7.788, 22.085], [5.055, 9.598, 18.427], [5.019, 7.787, 22.086], [3.872, 0.878, 18.185], [10.268, 4.288, 22.083], [10.374, 9.566, 18.213], [2.252, 2.538, 23.841], [1.894, 9.41, 15.217], [8.798, 4.286, 23.476], [6.136, 2.537, 22.378], [7.676, 4.348, 19.745], [9.945, 6.037, 23.899], [7.754, 7.731, 19.811], [1.079, 9.555, 20.212], [5.018, 4.286, 22.085], [2.294, 0.785, 21.886], [9.602, 3.519, 16.974], [0.883, 6.038, 22.373], [2.252, 9.541, 23.846], [3.546, 4.285, 23.474], [7.503, 2.54, 23.855], [7.546, 4.283, 21.892], [5.214, 6.202, 16.373], [2.365, 4.192, 19.809], [9.383, 2.75, 15.153], [7.546, 0.793, 21.892], [1.04, 2.538, 20.204], [7.545, 7.787, 21.891], [4.693, 9.537, 23.897], [3.546, 0.786, 23.471], [6.36, 2.54, 20.201], [6.132, 6.036, 22.375], [3.599, 2.502, 20.036], [3.547, 7.786, 23.475], [7.503, 9.541, 23.846], [1.161, 7.956, 18.084], [2.296, 4.289, 21.887], [8.929, 9.338, 19.64], [8.797, 7.787, 23.475], [9.946, 2.536, 23.896], [10.267, 0.787, 22.081], [4.054, 4.715, 18.954], [2.233, 5.295, 15.957], [4.694, 2.535, 23.9], [1.633, 3.632, 17.945], [8.881, 2.72, 19.744], [2.494, 0.76, 19.728], [7.503, 6.038, 23.848], [9.525, 0.825, 15.095], [8.742, 6.026, 19.226], [2.295, 7.787, 21.891], [0.883, 9.538, 22.371], [8.798, 0.787, 23.476], [4.38, 1.578, 13.08], [6.538, 7.916, 18.269], [4.942, 9.512, 16.484], [1.444, 5.572, 10.415], [6.03, 4.656, 15.061], [1.715, 2.784, 15.363], [3.148, 7.603, 16.074], [6.808, 2.005, 12.609], [10.1, 6.282, 16.805], [7.555, 10.27, 16.186], [1.038, 0.314, 12.624], [3.318, 0.8, 15.29], [0.074, 9.38, 14.145], [3.585, 9.562, 19.909], [9.425, 8.774, 16.701], [9.999, 4.215, 13.89], [1.854, 4.41, 13.321]]}, "structure_after_r2SCAN": {"cell_angstrom": [10.5, 10.5, 29.0], "elements": "Si O O O O O O O O O Si O Si O O Si Si Si O O O O Si O O O O O Si O O Si O O O Si Si O O O O O O O O Si O Si O O Si Si Si O Si Si Si Si O O Si O O Si O O O Si O O Si O O O Hf Hf Hf O O Hf Hf O O O O Hf O O O Hf O O Hf O O O Hf O O Hf Hf Hf O Hf O O O O Hf O Hf O O O Hf Hf O O O O Hf O Hf O Hf O O O O Hf O O O O O O O Hf O O O O Hf Hf O O O O Pr O Sr Sr Sr Sr O Sr Pr O O O Sr", "tags": "10111111100010110000100100100100111111000100100010111111100011001100011121121111111122221112121212122121122122222111212221212212122211211121122211111111111111111", "positions_angstrom": [[5.102, 5.105, 11.647], [1.604, 3.578, 8.51], [8.906, 1.704, 9.468], [0.571, 6.031, 8.325], [8.286, 5.708, 14.54], [8.193, 9.656, 9.688], [8.031, 10.262, 12.288], [4.258, 6.111, 10.701], [5.741, 9.876, 10.612], [5.848, 6.997, 8.873], [1.526, 3.075, 6.977], [8.261, 9.441, 5.246], [9.216, 2.765, 10.661], [1.726, 1.472, 6.912], [9.117, 6.377, 11.998], [7.772, 6.528, 11.167], [8.939, 3.014, 5.892], [4.393, 4.19, 6.919], [9.164, 0.213, 7.369], [5.529, 4.785, 5.861], [4.34, 1.406, 10.036], [5.599, 0.946, 6.075], [9.341, 0.075, 5.751], [10.42, 7.257, 14.05], [7.541, 5.536, 7.43], [2.897, 3.779, 6.314], [4.102, 3.881, 16.258], [0.413, 10.182, 5.49], [8.28, 0.438, 8.69], [2.996, 7.281, 8.834], [4.138, 5.215, 8.152], [7.196, 8.347, 5.878], [9.861, 4.055, 9.874], [7.095, 7.935, 11.509], [0.979, 0.47, 9.951], [1.206, 1.281, 11.383], [1.633, 9.614, 9.38], [4.571, 5.185, 13.145], [1.435, 9.415, 7.73], [3.192, 10.084, 5.841], [8.231, 4.339, 5.189], [10.339, 2.105, 11.618], [5.116, 2.912, 7.615], [6.744, 0.899, 8.404], [6.653, 5.44, 11.516], [7.1, 5.345, 5.871], [7.702, 2.66, 6.916], [7.386, 6.855, 8.374], [3.118, 9.593, 10.06], [7.171, 6.848, 5.19], [0.681, 4.671, 9.27], [4.356, 6.44, 9.128], [3.9, 2.262, 11.341], [8.066, 3.158, 11.658], [4.497, 10.344, 9.672], [9.508, 6.056, 13.531], [7.288, 9.48, 11.06], [1.708, 10.411, 6.473], [7.702, 8.119, 7.408], [9.097, 1.572, 5.1], [2.523, 4.349, 15.956], [1.248, 1.392, 17.566], [4.488, 10.1, 8.07], [6.295, 1.896, 7.213], [8.288, 6.603, 9.64], [2.304, 2.569, 11.178], [5.653, 8.899, 5.896], [4.717, 10.113, 6.461], [10.487, 3.394, 6.403], [4.825, 3.605, 11.125], [1.514, 6.882, 9.37], [0.899, 8.255, 9.95], [4.738, 6.643, 23.361], [6.514, 4.845, 17.568], [5.339, 6.766, 17.841], [6.176, 10.146, 21.835], [10.426, 2.926, 17.834], [3.819, 8.074, 18.03], [7.191, 2.92, 14.694], [7.866, 1.293, 19.141], [2.224, 8.511, 19.234], [9.167, 1.367, 17.465], [6.433, 1.397, 17.744], [6.408, 6.617, 19.724], [2.296, 6.645, 23.31], [0.926, 3.145, 21.829], [9.988, 10.145, 23.361], [5.062, 1.396, 21.543], [1.49, 6.599, 19.685], [4.985, 3.225, 18.133], [6.486, 10.195, 19.723], [10.31, 8.395, 21.547], [5.062, 10.189, 17.954], [5.063, 8.394, 21.548], [3.935, 1.506, 17.711], [10.312, 4.896, 21.545], [10.551, 10.136, 17.186], [2.296, 3.145, 23.303], [1.266, 9.981, 15.48], [8.842, 4.893, 22.938], [6.179, 3.145, 21.84], [7.699, 4.932, 19.223], [9.988, 6.644, 23.361], [7.82, 8.383, 19.258], [1.128, 10.196, 19.69], [5.062, 4.894, 21.547], [2.338, 1.392, 21.348], [9.679, 3.998, 16.34], [0.927, 6.646, 21.835], [2.296, 10.148, 23.308], [3.59, 4.892, 22.936], [7.547, 3.148, 23.317], [7.59, 4.89, 21.354], [5.189, 6.83, 15.93], [2.387, 4.791, 19.295], [9.153, 3.283, 14.558], [7.59, 1.4, 21.354], [1.058, 3.135, 19.658], [7.589, 8.394, 21.353], [4.737, 10.144, 23.359], [3.59, 1.393, 22.933], [6.386, 3.193, 19.684], [6.176, 6.644, 21.837], [3.6, 3.103, 19.567], [3.591, 8.393, 22.937], [7.546, 10.148, 23.308], [0.986, 8.401, 17.68], [2.34, 4.896, 21.349], [8.956, 9.945, 18.971], [8.841, 8.394, 22.937], [9.99, 3.143, 23.358], [10.31, 1.394, 21.543], [4.112, 5.301, 18.535], [2.3, 5.84, 15.371], [4.737, 3.142, 23.362], [1.65, 4.32, 17.404], [8.894, 3.287, 19.143], [2.498, 1.358, 19.205], [7.547, 6.646, 23.31], [9.444, 1.383, 14.439], [8.77, 6.606, 18.686], [2.339, 8.394, 21.353], [0.927, 10.145, 21.833], [8.842, 1.394, 22.938], [4.21, 1.643, 12.774], [6.507, 8.528, 17.778], [4.775, 10.064, 16.016], [1.537, 5.565, 10.422], [6.079, 5.026, 14.946], [1.908, 3.31, 14.9], [3.122, 8.125, 15.624], [6.619, 1.71, 12.607], [10.211, 6.594, 16.511], [7.427, 10.935, 15.695], [1.631, 0.329, 12.635], [3.03, 1.192, 15.009], [-0.289, 9.81, 13.729], [3.601, 10.142, 19.371], [9.205, 9.352, 15.998], [10.26, 4.607, 13.438], [2.043, 4.722, 12.911]]}, "notes_on_the_results": {"known_limit": "Where our DFT code holds a lanthanide's 4f shell in the core, it uses pslibrary's PAW files with an added f projector. That projector was set by agreement with VASP, so a repeat in VASP isn't wholly independent. "}, "run_times": ["melt and quench of 2 cells with the learned potential PET-MAD, 64 runs (161 atoms): 2,069 to 5,123 s each on 4 vCPUs (AMD EPYC, Intel Xeon).", "r²SCAN relaxation in our DFT code, 127 runs (161 atoms): 134 to 1,292 s each on 16 vCPUs (AMD EPYC, Intel Xeon).", "HSE06 single point in our DFT code, 4 runs (161 atoms): 418 to 782 s each on 16 vCPUs (AMD EPYC, Intel Xeon)."]}